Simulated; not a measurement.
{"formula": "CaPdAgAu", "space_group": "I-4m2", "property": "optical response and colour of a metal", "method": {"name": "r²SCAN", "program": "dft", "known_error": "In our tests on 21 metals, its reflectance near 633 nm missed the measured one by 4 percentage points in the median, but by 19 to 28 in copper, TiN and AuAl₂, and in an earlier test by 38 in VN."}, "notes": ["The spectrum is that of independent particles, without local fields or spin–orbit coupling. The free electrons' damping isn't calculated, but taken as 0.1 eV. The transitions between bands are smeared by 0.1 eV, and their lifetimes, which would smooth peaks and dips, are left out.", "A reflectance is a flat surface's at normal incidence, and the colour is that of its mirror reflection in daylight. They and ε are means over polarisations. The film is free-standing and has that mean ε, and the sunlight is AM1.5G. The sphere is far smaller than the wavelength, and a value for a range is a mean over photon energy.", "r²SCAN puts the filled d bands of Ag and Au too high, so any transitions from them begin too low, in a true metal by some tenths of an eV.", "The lowest plasmon is taken as the first energy at which ε₁ rises through zero with an ε₂ under 2, or under 5 if that zero is sharp. The strongest peak of energy loss can lie far higher. Over 8 eV ε₁ often grazes zero, so the plasmon can be many eV wide, and another zero could have counted. Its energy hasn't been tested against measurement."], "structure": {"cell": {"a": 4.235, "c": 8.348}, "sites": [["Ca", "2a", 0, 0, 0], ["Pd", "2c", 0, 0.5, 0.25], ["Ag", "2b", 0, 0, 0.5], ["Au", "2d", 0, 0.5, 0.75]], "relaxed_in": "r²SCAN", "starting_structure": "a calculated one from the Alexandria database"}, "values": {"unscreened_plasma_energy_of_free_electrons_eV": 5.5, "least_unscreened_plasma_energy_over_polarisations_eV": 5.39, "polarisation_of_plasmon_and_onset": "none, as they are those of the mean ε", "lowest_plasmon_eV": 9.08, "interband_onset_eV": null, "reflectance_percent": {"450 nm": 43, "550 nm": 48, "633 nm": 58, "650 nm": 60}, "permittivity_at_633_nm": {"ε1": -6.3, "ε2": 11}, "interband_ε2": {"0.5 eV": 8.5, "0.75 eV": 17, "1 eV": 29, "1.25 eV": 33, "1.5 eV": 18, "2 eV": 10, "3 eV": 10, "5 eV": 5.8}, "plasmonic_quality_−ε1/ε2_at_633_nm": 0.56, "colour_CIELAB": {"L*": 76, "a*": 5, "b*": 6, "C*": 8}, "sunlight_absorbed_by_an_opaque_piece_percent": 39, "daylight_through_a_10_nm_film_percent": 40, "width_of_hyperbolic_range_eV": 0.0, "absorption_of_a_small_sphere_in_water_um2_per_um3": {"400 to 700 nm": 24, "700 to 1350 nm": 5.8}, "mean_interband_ε2_from_800_to_2500_nm": 23}, "ground_state": {"method": "r²SCAN", "program": "dft", "energy_above_hull_meV_per_atom": 74, "magnetic_order": "none"}, "notes_on_the_results": {"notes": ["The free electrons' plasma energy is 5.50 eV (5.4 across c and 5.7 along c). The mean ε₁ first rises through zero at 4.45 eV, but with an ε₂ of 5.7 that is too damped to count as a plasmon. The lowest zero that is sharp, or has little loss, is the plasmon at 9.08 eV.", "Up to 8 eV, the mean ε₂ of the transitions between bands has a local peak of 36 at 1.2 eV. It is already over 1 at 0.3 eV, the lowest energy that is looked at, so no onset is given. A clear window, in which it stays under 1 just above the plasmon, is looked for only where the plasmon lies under 5 eV.", "At 633 nm, depending on the polarisation, it reflects 60% across c and 54% along c, a contrast of 7 points by the unrounded values.", "The absorption of a small sphere of it in water has no strong, clear peak between 0.5 and 5 eV, but rises to 69 μm² per μm³ by 5 eV. The sphere's plasmon needs ε₁ near −3.5 and a small ε₂.", "From 3.66 eV to 4.93 eV, ε₁ is negative for one polarisation and positive for another, and that is the widest of several such stretches. But to count as hyperbolic it has to be larger in size than ε₂ in both, and no such range is 0.05 eV wide. Within that stretch it comes nearest at 4.04 eV, where ε is −1.8 + 5.2i across c and 1.9 + 6.5i along c."]}, "run_times": {"this_property": ["r²SCAN single point with independent-particle optics (4 atoms, 800 k-points, 400-point k-mesh for the optics, 67 bands, k·p interpolation between the k-points): 45 s on 4 vCPUs (AMD EPYC)."]}}